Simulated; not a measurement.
{"formula": "Mg6Se5S", "space_group": "C2/m", "property": "point defect", "of": {"defect": "Se on S's site"}, "method": {"name": "HSE06 supercell at one k-point, with the atoms held where r²SCAN left them after a search in PBEsol, and corrected for its size", "program": "VASP 6.6.1, with our DFT code for the band gap and the permittivities, and pydefect 0.10.1 for the correction", "known_error": "This sort of defect wasn't checked systematically, but donors' levels deeper than 0.1 eV were 0.3 eV from measured ones on average, and anion vacancies' 0.5 eV."}, "notes": ["Charges from +2 to −2 were calculated, in a supercell of 48 atoms whose images lie 10.2 Å apart. There, at one mean-value k-point, away from Γ, VASP relaxed 15 defect structures with PBEsol, and then, with r²SCAN, the best at each charge that the defect held. A relaxation stops, often at its first step in the second functional, once it is predicted to gain under 4 meV more in the first or 8 meV in the second, and that gain is counted. One that runs out of steps may have up to 50 meV left. The size correction (after Kumagai and Oba) uses a static permittivity of 17.1 to 17.2 by axis.", "VASP then ran HSE06 on one of the defect's structures and on the perfect cell, with the atoms held. Those are the states that were stable in r²SCAN or might become so, and the hybrid hasn't tested any other charge. The valence-band top is the perfect cell's highest level, moved by r²SCAN's step from its k-point to the true top, and the gap of 2.8 eV is HSE06's by our DFT code.", "An electron that might trap itself beside it wasn't sought. Only the nearest neighbours are listed, so longer bonds may be left out.", "The remaining notes are on the crystal's structure and ground state.", "The gap in r²SCAN is typically 20 to 30% too narrow, by our tests."], "caution": "Some of these results are doubtful; see the notes after them.", "structure": {"cell": {"a": 6.65, "b": 11.519, "c": 6.648, "beta": 109.47}, "sites": [["Mg", "4i", 0.2573, 0, 0.7463], ["Mg", "8j", 0.2447, 0.3375, 0.7469], ["Se", "2a", 0, 0, 0], ["Se", "4g", 0, 0.3331, 0], ["Se", "4h", 0, 0.1669, 0.5], ["S", "2d", 0, 0.5, 0.5]], "relaxed_in": "r²SCAN", "starting_structure": "a calculated one from the Alexandria database"}, "values": {"host_band_gap_eV": 2.78, "stable_charges": [0], "transition_levels": []}, "ground_state": {"method": "r²SCAN", "program": "our DFT code", "energy_above_hull_meV_per_atom": 16, "magnetic_order": "none"}, "notes_on_the_results": {"notes": ["The defect is neutral at every Fermi level, with no level found in the gap. No positive state was found to be stable in the gap. No negative state was found to be stable in the gap.", "Counting from the valence-band top, the study from r²SCAN's energies, in the same gap, has no level in the gap.", "At a charge of 0, it has 6 Mg at 2.73 Å, where S had 6 Mg at 2.66 Å.", "HSE06 often makes so wide a gap too narrow, by a few tenths of an eV or, in the widest, by over 2 eV, so levels may lie further from one edge or both than is given, and one just inside the true gap may be missed."]}, "run_times": {"this_property": ["Our DFT code, r²SCAN single point (12 atoms, 36 k-points): 6 s on 4 vCPUs (AMD EPYC).", "Our DFT code, HSE06 single point with band energies (12 atoms, 36 k-points, bands at 2 k-points): 66 s on 16 vCPUs (AMD EPYC).", "Our DFT code, r²SCAN single point with band energies (12 atoms, 100 k-points, bands at 4 k-points): 13 s on 4 vCPUs (AMD EPYC).", "Our DFT code, r²SCAN DFPT Γ-point phonons, permittivity and Born charges with their ground state (12 atoms, 4×4×4 k-mesh, further k-points of its own for the field's response): 51 s on 16 vCPUs (AMD EPYC).", "pydefect, finite-size charge corrections, 13 runs: 2 s each on 4 vCPUs (AMD EPYC), summing to 26 s.", "Its runs, timed or not, include those on the perfect crystal, and the semilocal search for the defect's structures."]}}